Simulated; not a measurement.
{"formula": "RhBi4", "space_group": "P4/nbm", "property": "optical response and colour of a metal", "method": {"name": "r²SCAN+rVV10", "program": "dft", "known_error": "In our tests on 21 metals, its reflectance near 633 nm missed the measured one by 4 percentage points in the median, but by 19 to 28 in copper, TiN and AuAl₂, and in an earlier test by 38 in VN."}, "notes": ["The spectrum is that of independent particles, without local fields or spin–orbit coupling. The free electrons' damping isn't calculated, but taken as 0.1 eV. The transitions between bands are smeared by 0.1 eV, and their lifetimes, which would smooth peaks and dips, are left out.", "A reflectance is a flat surface's at normal incidence, and the colour is that of its mirror reflection in daylight. They and ε are means over polarisations. The film is free-standing and has that mean ε, and the sunlight is AM1.5G. The sphere is far smaller than the wavelength, and a value for a range is a mean over photon energy. The dip is the lowest clear local minimum from 390 to 750 nm, and its place is only rough.", "The lowest plasmon is taken as the first energy at which ε₁ rises through zero with an ε₂ under 2, or under 5 if that zero is sharp. The strongest peak of energy loss can lie far higher. Over 8 eV ε₁ often grazes zero, so the plasmon can be many eV wide, and another zero could have counted. Its energy hasn't been tested against measurement."], "structure": {"origin_choice": 2, "cell": {"a": 6.63, "c": 6.127}, "sites": [["Rh", "2a", 0.25, 0.25, 0], ["Bi", "8m", 0.0734, 0.9266, 0.2484]], "relaxed_in": "r²SCAN+rVV10", "starting_structure": "a calculated one from the Alexandria database"}, "values": {"unscreened_plasma_energy_of_free_electrons_eV": 4.14, "least_unscreened_plasma_energy_over_polarisations_eV": 4.04, "polarisation_of_plasmon_and_onset": "none, as they are those of the mean ε", "lowest_plasmon_eV": 15.1, "interband_onset_eV": null, "reflectance_percent": {"450 nm": 60, "550 nm": 58, "633 nm": 58, "650 nm": 57}, "permittivity_at_633_nm": {"ε1": 2.3, "ε2": 26}, "dip_in_reflectance": {"wavelength_nm": 520, "reflectance_percent": 57}, "interband_ε2": {"0.5 eV": 91, "0.75 eV": 53, "1 eV": 41, "1.25 eV": 38, "1.5 eV": 33, "2 eV": 26, "3 eV": 23, "5 eV": 7.0}, "colour_CIELAB": {"L*": 81, "a*": 1, "b*": -1, "C*": 2}, "sunlight_absorbed_by_an_opaque_piece_percent": 36, "daylight_through_a_10_nm_film_percent": 16, "width_of_hyperbolic_range_eV": 0.0, "absorption_of_a_small_sphere_in_water_um2_per_um3": {"400 to 700 nm": 11, "700 to 1350 nm": 4.0}, "mean_interband_ε2_from_800_to_2500_nm": 47}, "ground_state": {"method": "r²SCAN+rVV10", "program": "dft", "energy_above_hull_meV_per_atom": 57, "magnetic_order": "none"}, "notes_on_the_results": {"notes": ["The free electrons' plasma energy is 4.14 eV (4.0 across c and 4.3 along c). The mean ε₁ first rises through zero at 1.85 eV, but with an ε₂ of 24 that is too damped to count as a plasmon. The lowest zero that is sharp, or has little loss, is the plasmon at 15.10 eV.", "The mean ε₂ of the transitions between bands is already over 1 at 0.3 eV, the lowest energy that is looked at, so no onset is given. A clear window, in which it stays under 1 just above the plasmon, is looked for only where the plasmon lies under 5 eV.", "At 633 nm, by axis, ε is 6.5 + 28i across c and −6.1 + 20i along c. Depending on the polarisation, it reflects 56% across c and 60% along c, a contrast of 4 points.", "The absorption of a small sphere of it in water has no strong, clear peak between 0.5 and 5 eV, but rises to 61 μm² per μm³ by 5 eV. The sphere's plasmon needs ε₁ near −3.5 and a small ε₂.", "From 1.76 eV to 2.29 eV, ε₁ is negative for one polarisation and positive for another, and that is the widest of several such stretches. But to count as hyperbolic it has to be larger in size than ε₂ in both, and no such range is 0.05 eV wide. Within that stretch it comes nearest at 1.96 eV, where ε is 6.5 + 28i across c and −6.1 + 20i along c.", "The remaining notes are on the crystal's structure and ground state.", "Another structure of this formula, one from the Materials Project in space group Ia-3d, lies 52 meV per atom below the crystal.", "Spin–orbit coupling takes the ground state's density of states at the Fermi level from 0.55 to 0.41 per eV per atom."]}, "run_times": {"this_property": ["r²SCAN+rVV10 single point with independent-particle optics (10 atoms, 250 k-points, 164 bands, k·p interpolation between the k-points): 86 s on 4 vCPUs (AMD EPYC)."]}}